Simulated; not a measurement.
{"formula": "CrVSe3", "space_group": "R-3", "property": "magnetocrystalline anisotropy and orbital moments", "method": {"name": "r²SCAN with spin–orbit coupling, in the projected form, by second variation, summed by tetrahedra, without the spins' canting", "program": "dft", "known_error": "On 20 ferromagnetic metals in our tests, given their measured structures and orders, it had the measured easy direction for 16 and the anisotropy constant within a factor of two for 10, but another order can reverse its sign. r²SCAN has no unique form for spins that can tilt. On 60 random magnets with small cells, in the DFT code but with smearing, older PAW data and coarser k-meshes, the spin–orbit part in its multicollinear form, which we trust less, differed from the projected form's by a median of 21%, and had the other sign for 6."}, "notes": ["These values belong to the calculated collinear order, which may well not be the real one, and another order would have others.", "The anisotropy is for 0 K, and includes the dipolar energy. We haven't tested the orbital moments against measurements.", "The remaining notes are on the crystal's structure and ground state.", "r²SCAN can give a metal moments that are too large, or that the real one lacks, and can choose the wrong order."], "caution": "The crystal's structure or ground state is in some doubt; see the notes after the results.", "values": {"anisotropy_constant_MJ_per_m3": -0.3, "anisotropy_energy_meV_per_magnetic_atom": -0.095, "easy_plane_at_right_angles_to": "c", "direction_is_clear_of_the_k_point_error": true, "field_that_turns_it_out_of_the_plane_T": 1.3, "spin_magnetisation_T": 0.58, "orbital_moments_μB": {"spins along c": {"Cr": -0.001, "V": -0.019, "Se": 0.007}, "spins along a": {"Cr": 0.002, "V": -0.033, "Se": 0.01}}}, "structure": {"cell": {"a": 6.421, "c": 16.946}, "sites": [["Cr", "6c", 0, 0, 0.1578], ["V", "6c", 0, 0, 0.3391], ["Se", "18f", 0.0001, 0.3165, 0.2494]], "relaxed_in": "r²SCAN", "starting_structure": "a calculated one from the Alexandria database"}, "ground_state": {"method": "r²SCAN", "program": "dft", "energy_above_hull_meV_per_atom": 53, "magnetic_order": "ferromagnetic"}, "notes_on_the_results": {"notes": ["Spin–orbit coupling is added to the collinear state by second variation. In r²SCAN the spin moments within atomic spheres are Cr 2.99, V 1.88, Se −0.13 μB. The magnetic atoms are taken to be those of Cr and V.", "The spins lie in the plane at right angles to c. Along c they cost 0.095 meV per magnetic atom more, so K = −0.303 MJ/m³, to within about 0.014 from the k-points and how they are summed.", "In meV per magnetic atom, the energy along a less that along c is made of −0.092 from spin–orbit coupling in second variation with smearing, −0.009 from removing the smearing and +0.006 from the dipolar fields between the atoms (without a sample's shape). Half the change in each element's spin–orbit energy is Cr +0.016, V −0.058, Se −0.037. That splits what two elements cause together equally between them, and would add up to the first part if second order were exact.", "Orbital moments are means over a site's atoms, projected on orthogonalised (Löwdin) atomic orbitals, in second variation, and positive where parallel to the atom's spin.", "As a magnet it has no easy axis, and so no magnetic hardness.", "The dipolar part is summed over the spin density of the run without spin–orbit coupling. It leaves out each atom's field on itself, taking an atom to be all the points that lie nearest to it.", "In its projected form, r²SCAN sees the spin density only along the direction that is being tested, so a tilt of the spins away from that direction has no exchange field. Symmetry lets the spins cant when they lie along some of these directions. The projected form leaves out the energy of that canting, which can exceed the whole anisotropy, and reverse its sign.", "The finest k-mesh has 1,728 points. The directions' energies are summed on it by tetrahedra, which have no smearing but converge more slowly with the k-mesh. The density, the spin and orbital moments and the elements' shares have a Gaussian smearing of 0.1 eV. The PAW data and the cutoff, of 528 eV, are the defaults of the DFT code.", "The remaining notes are on the crystal's structure and ground state.", "The search of magnetic orders also led to another form, with space group P-1 and 20.09 Å³ per atom, which is 3 meV per atom lower.", "Another structure of this formula, one from Alexandria in space group P2_1/m, lies 36 meV per atom below the crystal.", "The V ions lie on a symmetry axis and, by a rough count from the net moment, may have their d level partly filled, and no run started from a Jahn–Teller distortion that alternates from ion to ion. So r²SCAN could have missed a gap that needs such a distortion, or an order of the orbitals or charges.", "The ground state's bands, in r²SCAN, touch or overlap only slightly, and that functional can close a real gap."]}, "run_times": {"this_property": ["r²SCAN single point (10 atoms, 6×6×6 k-mesh, spin-polarised): 76 s on 4 vCPUs (Intel Xeon).", "NumPy and SciPy, dipolar sum over the spin density: 14 s on 4 vCPUs (Intel Xeon).", "r²SCAN single point with force-theorem magnetic anisotropy, continued from the converged state (10 atoms, 6×6×6 k-mesh, 12×12×12 k-mesh for the non-self-consistent bands, spin-polarised): 9.6 min on 4 vCPUs (Intel Xeon).", "Together these used 44 vCPU-minutes."]}}